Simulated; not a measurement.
{"material": "amorphous Zn₅₁Ga₂₅Al₁₂In₁₂ oxide", "family": "amorphous oxide semiconductors", "design": {"base": "Zn", "second": "Ga", "second_percent": 25, "third": "Al", "third_percent": 12, "fourth": "In", "fourth_percent": 12}, "nominal_atomic_percent": {"Al": 5.35, "Ga": 11.14, "In": 5.35, "O": 55.46, "Zn": 22.72}, "method": "One cell of this glass, which learned potentials quenched from the melt and DFT then relaxed. One cell's values scatter about the glass's. Springs kept the hot anions from pairing. So fast a quench leaves more disorder than a real glass has, and the composition may really crystallise or unmix. VASP then calculated the cells in r²SCAN+rVV10 at one k-point, without spin. A cell counts as relaxed if no force is over 0.15 eV/Å. A learned potential proposes how the ions follow a strain or a field, and directions in which it slides are pinned. That can leave one cell's modulus a fifth too high. The moduli are Voigt's averages, an upper bound. Neighbours are counted within 1.32 times the cation's usual distance to its three nearest anions, and their means are over the cations. The mean bond length averages each kind of bond's median. The formation energy is from the elements' crystals and molecules, whose runs had their own cutoff and k-meshes, with no correction. The electrons' responses are plain r²SCAN's. ε∞ is from our DFT code, by perturbation theory on a 3×3×3 mesh, with the cells as VASP had relaxed them. The ions' part of κ is VASP's, with Born charges from a finite field at one k-point. The spectrum is VASP's, of independent electrons on a 3×3×3 mesh, with the empty bands raised by HSE06's shift. Tauc's line is fitted where α is 30,000 to 200,000 per cm, and no gap is given where it ends well below the cells' lowest transitions. The index is at 633 nm, from our DFT code's ε∞, with that spectrum's dispersion.", "check_against_measurements": {"summary": "Against measurements on dense films and bulk glasses of oxides and oxynitrides, this method's mean error, and its root-mean-square error in a change, were: density 1% low and 5% (45 cases); Young's modulus 18% low and 21% (29 cases); index 1% high and 3% (34 cases); dielectric constant κ 3% low and 37% (76 cases); Tauc gap 13% low and 23% (31 cases, and 1 with no value). Over amorphous materials of all sorts, they were 1% high and 2% for 50 bond lengths, and 1% high and 13% for 53 coordination numbers. No formation energy or thermal conductivity was compared. Those cases had ε∞ from VASP's finite field at one k-point, so the index and κ with our DFT code's ε∞ haven't been compared with measurements.", "properties": {"density": {"bar": "met", "least_change_taken_as_resolved": "12%"}, "Young's modulus": {"bar": "missed, with an error in a change of 21% (23% among films), against a bar of 11% and 64% for predicting no change", "least_change_taken_as_resolved": "26%"}, "refractive index": {"bar": "missed, with an error in a change of 4.1% among films, against a bar of 3.5% and 19% for predicting no change", "least_change_taken_as_resolved": "7%"}, "dielectric constant κ": {"bar": "missed, with an error in a change of 37% (45% among films), against a bar of 15% and 90% for predicting no change", "least_change_taken_as_resolved": "57%"}, "mean bond length": {"bar": "missed, with an error in a change of 2.7% among films, against a bar of 2% and 22% for predicting no change", "least_change_taken_as_resolved": "4%"}, "mean coordination number": {"bar": "missed, with an error in a change of 13% (15% among films), against a bar of 10% and 69% for predicting no change", "least_change_taken_as_resolved": "17%"}}}, "atoms_in_the_cell": {"Al": 6, "Ga": 11, "In": 5, "O": 56, "Zn": 23}, "density_g_per_cm3": 5.412, "youngs_modulus_gpa": 108.344, "mean_coordination": 4.533, "mean_bond_length_angstrom": 1.973, "formation_energy_ev_per_atom": -1.967, "static_dielectric_constant": 13.578, "refractive_index": 1.993, "bulk_modulus_gpa": 108.282, "shear_modulus_gpa": 40.632, "electronic_dielectric_constant": 3.826, "hse06_gap_between_levels_at_gamma_ev": 3.05, "failures": [], "structure_from_the_learned_potential": {"cubic_cell_side_angstrom": 10.619, "positions_angstrom": {"Al": [[2.034, 9.993, 6.488], [5.237, 7.966, 0.927], [9.419, 1.952, 5.108], [5.959, 5.272, 5.525], [0.564, 7.596, 5.073], [3.686, 2.414, 2.869]], "Ga": [[3.172, 1.689, 10.382], [8.499, 1.348, 9.731], [6.407, 3.739, 10.209], [2.345, 7.381, 10.17], [1.029, 3.015, 3.889], [1.533, 0.293, 1.906], [3.118, 5.084, 4.168], [9.163, 1.099, 2.314], [8.239, 6.605, 3.831], [3.48, 2.379, 6.211], [6.084, 8.925, 6.575]], "In": [[0.129, 5.894, 1.962], [5.966, 0.556, 1.776], [8.655, 6.94, 6.751], [3.534, 7.399, 6.03], [6.296, 6.342, 8.791]], "O": [[4.228, 1.698, 1.242], [5.951, 9.99, 8.086], [10.47, 8.211, 6.665], [0.855, 0.267, 7.481], [4.214, 5.338, 5.752], [2.096, 6.509, 1.166], [2.417, 3.403, 10.356], [5.789, 6.499, 1.834], [7.85, 8.965, 6.129], [1.883, 8.853, 5.124], [8.589, 5.456, 2.462], [0.193, 2.971, 5.687], [9.27, 1.995, 0.722], [6.706, 3.308, 1.333], [2.424, 3.155, 7.491], [9.936, 2.608, 8.885], [2.776, 9.821, 2.575], [9.509, 7.322, 0.793], [10.405, 10.406, 2.092], [9.181, 10.377, 8.945], [0.887, 8.399, 9.601], [4.923, 9.006, 5.131], [5.434, 9.18, 2.154], [7.038, 2.427, 8.984], [5.316, 7.414, 7.329], [6.272, 4.081, 4.281], [2.939, 3.147, 4.581], [7.197, 0.285, 0.091], [10.327, 4.434, 0.52], [1.596, 6.269, 5.805], [3.022, 0.642, 5.783], [9.816, 2.483, 3.416], [2.856, 8.817, 7.539], [8.204, 8.33, 3.209], [7.71, 5.105, 9.997], [7.035, 5.207, 6.988], [6.51, 7.82, 10.372], [3.889, 0.806, 9.018], [0.465, 7.6, 3.252], [2.424, 6.172, 8.809], [8.15, 7.659, 8.572], [6.661, 6.704, 4.758], [9.629, 6.288, 5.035], [9.678, 0.239, 5.192], [1.301, 4.767, 3.378], [10.12, 5.607, 7.797], [7.914, 2.288, 5.836], [1.482, 0.825, 0.08], [5.02, 4.693, 9.463], [1.92, 1.958, 2.623], [3.906, 4.188, 2.521], [5.289, 2.422, 6.603], [7.604, 0.699, 3.166], [4.911, 1.342, 3.644], [3.593, 6.884, 3.781], [3.875, 8.332, 10.46]], "Zn": [[5.479, 7.789, 3.582], [7.312, 9.389, 9.449], [9.575, 10.007, 6.956], [6.293, 2.193, 4.733], [5.537, 1.265, 8.145], [4.129, 9.453, 8.843], [3.807, 10.343, 4.205], [9.758, 8.653, 2.159], [9.695, 7.817, 9.607], [5.853, 4.667, 2.506], [2.358, 7.991, 2.845], [7.198, 3.312, 7.225], [0.731, 2.226, 7.57], [3.194, 4.425, 8.692], [0.483, 2.715, 10.583], [9.527, 4.587, 9.299], [7.676, 6.552, 0.9], [2.853, 4.742, 1.034], [8.18, 9.838, 4.401], [8.643, 3.756, 1.509], [1.068, 7.041, 7.756], [0.618, 10.306, 9.324], [0.262, 4.872, 6.128]]}}, "structure_relaxed_by_dft": {"cubic_cell_side_angstrom": 10.619, "positions_angstrom": {"Al": [[2.032, 9.994, 6.479], [5.236, 7.976, 0.935], [9.421, 1.949, 5.101], [5.965, 5.263, 5.54], [0.565, 7.591, 5.069], [3.683, 2.417, 2.871]], "Ga": [[3.172, 1.695, 10.371], [8.501, 1.348, 9.726], [6.394, 3.728, 10.223], [2.345, 7.385, 10.178], [1.029, 3.017, 3.888], [1.533, 0.292, 1.887], [3.12, 5.086, 4.168], [9.154, 1.098, 2.307], [8.238, 6.588, 3.837], [3.48, 2.382, 6.211], [6.091, 8.927, 6.58]], "In": [[0.136, 5.893, 1.956], [5.965, 0.57, 1.78], [8.654, 6.932, 6.752], [3.541, 7.395, 6.03], [6.289, 6.339, 8.805]], "O": [[4.224, 1.702, 1.242], [5.958, 9.997, 8.091], [10.461, 8.212, 6.652], [0.852, 0.266, 7.47], [4.221, 5.33, 5.758], [2.104, 6.504, 1.176], [2.412, 3.411, 10.356], [5.786, 6.506, 1.848], [7.859, 8.971, 6.125], [1.878, 8.856, 5.116], [8.591, 5.443, 2.459], [0.186, 2.972, 5.687], [9.277, 2.001, 0.718], [6.704, 3.28, 1.35], [2.412, 3.162, 7.486], [9.929, 2.613, 8.881], [2.778, 9.816, 2.556], [9.512, 7.321, 0.793], [10.402, 10.404, 2.087], [9.18, 10.366, 8.94], [0.88, 8.393, 9.6], [4.92, 9.008, 5.141], [5.439, 9.192, 2.161], [7.033, 2.426, 8.986], [5.309, 7.418, 7.345], [6.299, 4.081, 4.296], [2.935, 3.142, 4.576], [7.201, 0.283, 0.102], [10.33, 4.444, 0.514], [1.608, 6.273, 5.802], [3.028, 0.638, 5.783], [9.811, 2.486, 3.411], [2.842, 8.809, 7.534], [8.19, 8.316, 3.201], [7.697, 5.103, 10.009], [7.036, 5.205, 7.004], [6.505, 7.819, 10.376], [3.881, 0.809, 8.999], [0.462, 7.59, 3.252], [2.431, 6.184, 8.804], [8.131, 7.651, 8.565], [6.667, 6.705, 4.789], [9.64, 6.279, 5.038], [9.698, 0.237, 5.173], [1.303, 4.775, 3.376], [10.127, 5.616, 7.796], [7.919, 2.253, 5.852], [1.476, 0.827, 0.059], [4.999, 4.702, 9.496], [1.92, 1.955, 2.618], [3.922, 4.188, 2.527], [5.295, 2.438, 6.604], [7.595, 0.7, 3.172], [4.907, 1.349, 3.644], [3.604, 6.891, 3.792], [3.874, 8.349, 10.47]], "Zn": [[5.5, 7.8, 3.593], [7.311, 9.386, 9.456], [9.567, 10.012, 6.949], [6.301, 2.183, 4.736], [5.541, 1.27, 8.143], [4.126, 9.453, 8.833], [3.803, 10.337, 4.194], [9.758, 8.653, 2.162], [9.677, 7.826, 9.607], [5.872, 4.669, 2.518], [2.359, 7.991, 2.852], [7.211, 3.306, 7.225], [0.724, 2.223, 7.566], [3.18, 4.431, 8.686], [0.488, 2.725, 10.582], [9.523, 4.602, 9.294], [7.678, 6.561, 0.911], [2.885, 4.745, 1.029], [8.185, 9.834, 4.394], [8.645, 3.754, 1.502], [1.074, 7.072, 7.757], [0.621, 10.3, 9.31], [0.272, 4.869, 6.132]]}}, "run_times": ["r²SCAN response to a field in our DFT code, 4 runs (101 atoms): 26 to 28 s each on one H100."]}